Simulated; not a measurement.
{"formula": "CuGa(SO4)2", "space_group": "C2/m", "property": "Seebeck coefficient against doping and temperature", "of": {"carriers": "electrons"}, "method": {"name": "Boltzmann equation at a constant relaxation time, on r²SCAN's bands with spin–orbit coupling", "program": "The DFT code and BoltzTraP2 26.3.1", "known_error": "In our only tests with gaps over 1 eV in r²SCAN, on three oxides and TiCoSb, whose gaps reach 2.2 eV, it fell short of all 14 measured coefficients, typically by a third."}, "notes": ["BoltzTraP2 interpolated the bands from 174 k-points that symmetry leaves distinct, and misses further points near the edges by about 1 meV.", "Each mass is that of one parabolic band with as many electrons and the same conductivity or Seebeck coefficient.", "The values without an axis are for grains of all orientations side by side. In so low a symmetry the axes are the conductivity's principal ones, which are found anew at each doping and temperature.", "While one sign of carrier conducts, the coefficient depends on how the relaxation time changes with energy, and not on its length. The second set of values has scattering in proportion to the density of states, which in doped crystals missed measurements by more, nearly always falling short, and sometimes had the wrong sign.", "The highest power factor is sought among the dopings of 10¹⁷ to 10²¹ per cm³ that give the coefficient the carriers' own sign, and leave the Fermi level within 0.5 eV of the gap.", "Doping only moves the Fermi level in the static crystal's bands, which is crude at 10²¹ per cm³. Phonon drag and polarons are left out, and whether the crystal can be so doped or so heated isn't calculated.", "The remaining notes are on the crystal's structure and ground state.", "r²SCAN binds monovalent Cu in oxides too weakly against divalent Cu and the metal, by about 0.1 eV for each Cu atom in our test against measurement. So it makes Cu₂O unstable against CuO and Cu, though the real one is stable.", "r²SCAN puts Cu's and Ag's filled d levels too high, so such a compound's gap is typically 0.8 to 1.5 eV too narrow, and can close."], "caution": "Some of these results are doubtful; see the notes after them.", "values": {"net_doping_per_cm3": [1e+18, 1e+19, 1e+20, 1e+21], "seebeck_coefficient_microvolt_per_K": {"300 K": [-419, -227, -76, null], "600 K": [-509, -313, -135, null], "900 K": [-563, -366, -180, null]}, "seebeck_coefficient_with_scattering_by_density_of_states_microvolt_per_K": {"300 K": [-370, -184, -50, null], "600 K": [-460, -266, -97, null], "900 K": [-511, -315, -132, null]}, "seebeck_coefficient_by_axis_microvolt_per_K": {"best conducting": {"300 K": [-419, -227, -76, null], "600 K": [-510, -314, -137, null], "900 K": [-566, -369, -184, null]}, "second": {"300 K": [-418, -226, -75, null], "600 K": [-507, -311, -133, null], "900 K": [-560, -363, -177, null]}, "third": {"300 K": [-419, -227, -76, null], "600 K": [-509, -312, -134, null], "900 K": [-561, -364, -177, null]}}, "conductivity_over_relaxation_time_1e18_per_ohm_m_s": {"300 K": [0.052, 0.51, 5.0, null], "600 K": [0.05, 0.5, 4.9, null], "900 K": [0.049, 0.49, 4.8, null]}, "conductivity_over_relaxation_time_by_axis_1e18_per_ohm_m_s": {"best conducting": {"300 K": [0.063, 0.63, 6.1, null], "600 K": [0.062, 0.62, 6.1, null], "900 K": [0.061, 0.61, 6.0, null]}, "second": {"300 K": [0.059, 0.59, 5.6, null], "600 K": [0.057, 0.57, 5.5, null], "900 K": [0.055, 0.55, 5.3, null]}, "third": {"300 K": [0.033, 0.33, 3.2, null], "600 K": [0.032, 0.32, 3.1, null], "900 K": [0.031, 0.31, 3.0, null]}}, "fermi_level_above_the_conduction_band_bottom_eV": {"300 K": [-0.06, 0.01, 0.13, null], "600 K": [-0.18, -0.05, 0.12, null], "900 K": [-0.31, -0.13, 0.09, null]}, "conductivity_mass_in_electron_masses": {"300 K": [0.55, 0.55, 0.56, null], "600 K": [0.56, 0.56, 0.57, null], "900 K": [0.58, 0.58, 0.59, null]}, "seebeck_mass_in_electron_masses": {"300 K": [0.56, 0.56, 0.56, null], "600 K": [0.56, 0.56, 0.57, null], "900 K": [0.57, 0.57, 0.58, null]}, "highest_power_factor_over_relaxation_time_1e10_W_per_m_K2_s": {"300 K": 3.2, "600 K": 8.9, "900 K": 16}, "doping_at_that_power_factor_per_cm3": {"300 K": 4e+19, "600 K": 1e+20, "900 K": 2e+20}, "seebeck_coefficient_at_that_power_factor_microvolt_per_K": {"300 K": -131, "600 K": -133, "900 K": -128}, "gap_of_these_bands_eV": 2.13}, "structure": {"cell": {"a": 8.051, "b": 5.131, "c": 7.43, "beta": 99.29}, "sites": [["Cu", "2a", 0, 0, 0], ["Ga", "2c", 0, 0, 0.5], ["S", "4i", 0.3256, 0, 0.2922], ["O", "4i", 0.2254, 0, 0.1109], ["O", "4i", 0.226, 0, 0.4422], ["O", "8j", 0.064, 0.2655, 0.6899]], "relaxed_in": "r²SCAN", "starting_structure": "a calculated one, made by putting other elements into a structure from the Materials Project or the Crystallography Open Database and relaxing it with the learned potential PET-OMat"}, "ground_state": {"method": "r²SCAN", "program": "dft", "energy_above_hull_meV_per_atom": 41, "magnetic_order": "none"}, "notes_on_the_results": {"notes": ["The bands have a gap of 2.13 eV, against a gap of 2.16 eV without spin–orbit coupling.", "Within 0.3 eV of their bottom, the conduction bands have minima at Γ (one valley).", "A null Seebeck coefficient at one doping is where the Fermi level would lie over 0.5 eV beyond the gap, which wasn't calculated."]}, "run_times": {"this_property": ["r²SCAN+SOC single point with band energies, 3 runs (12 atoms, 64 k-points): from 11 s (bands at 78 k-points) to 21 s (bands at 88 k-points) on 16 vCPUs (Intel Xeon), summing to 49 s.", "BoltzTraP2, band interpolation and Boltzmann transport (12 atoms, 6 bands, 174 irreducible k-points): 5 s on 4 vCPUs (Intel Xeon).", "BoltzTraP2, band interpolation and search for valleys (12 atoms, 6 bands, 174 irreducible k-points): 3 s on 4 vCPUs (Intel Xeon).", "Together these used 14 vCPU-minutes."]}}